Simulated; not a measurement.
{"material": "amorphous Si₀.₉Ge₀.₁O₂ on InGaAs₂", "family": "amorphous insulators on silicon, germanium and other cubic channels", "design": {"channel": "InGaAs2", "host": "Si", "guest": "Ge", "share": 0.1, "nitrogen": 0}, "what": "one periodic stack of amorphous Si₀.₉Ge₀.₁O₂ and InGaAs₂(001), with two interfaces", "formula": "Ga24In24As40Ge5O118Si48", "method": "A stack is periodic, with two abrupt interfaces on InGaAs₂(001), and has no native oxide, interlayer, hydrogen or fixed charge. Both of the channel's faces end in Ga and In. The insulator has just enough extra anions to take the electrons of the faces' cut bonds. The channel is an unstrained, ordered cell of eight atoms, and not a random alloy. The insulator was melted and quenched between the faces by the learned potential PET-MAD, with every mass set to 25 u, under restraints that keep the channel whole, its back bonds free of anions, the anions apart and the film unpolarised. Then r²SCAN relaxed it for up to about eight steps at one k-point, with the channel's inner planes held, and lined up the two sides by the potentials at their atoms. The insulator's edges are medians over 6 cells of the glass alone, which PET-MAD quenched and r²SCAN relaxed. They are from PBE0 with 1/ε∞ of exact exchange, in one snapshot of PET-MAD's zero-point and 300 K vibrations. The channel's edges are HSE06's at r²SCAN's lattice, with the valence edge raised as spin–orbit coupling raises r²SCAN's. The code is our DFT code, but for the channel's lattice and spin–orbit shift and the glass's ε∞, which are VASP's.", "check_against_measurements": {"summary": "This method failed its check, against internal photoemission from one group on 12 channels and photoemission from seven groups on silicon. Between channels, a change in the insulator's conduction edge over the channel's valence edge was 0.68 eV off (root mean square), where 0.5 was allowed and predicting no change gives 0.70. A change of insulator was 0.69 eV off for electrons, against 0.64, and 0.87 for holes, against 0.92. Without silica, both were about twice as far off as predicting no change. Against internal photoemission, the conduction edges of insulators other than silica lay 0.5 eV too low on silicon, on average, and 0.5 eV too high on germanium. Barriers for holes were 0.7 eV too high on average, and Al₂O₃'s and HfO₂'s on silicon 0.9 to 2.3 eV too high. Nine of the alloy channels weren't compared, SiGe among them. The channel's gap, which the barrier for electrons subtracts, is unchecked, as are the density, the permittivity and the bonds.", "properties": {}}, "caveats": ["The potential feels no long-range field, and it sets where the ions near the interface end up, and so the interface's dipole. Melting eight pairs again in r²SCAN moved their mean barriers by up to 0.7 eV, and the standard errors leave that out.", "A stack has a gap if r²SCAN gives it over 0.3 eV at its one k-point. The others are averaged in, and the mean is unsound if they are the majority.", "By our own rule, a cell is partly crystallised if its cations' strongest Bragg peak is over half a perfect crystal's. Glassy ones have 0.15 to 0.4 of it, and some lie between.", "The hybrid's gaps of these glasses can miss those of real films by about 2 eV either way. Silica's is 9.9 eV against a measured 8.9 (Afanas'ev and Stesmans, 2000)."], "this_stack": {"electron_barrier_ev": 3.403, "hole_barrier_ev": 5.322, "r2scan_gap_at_one_k_point_ev": 1.238}, "mean_of_all_stacks": {"electron_barrier_ev": 4.297, "hole_barrier_ev": 4.426, "percent_with_a_gap": 50.0}, "partly_crystallised": false, "strongest_bragg_peak_of_the_cations": 0.16, "mean_atom_of_the_channel_faces": {"bonds_to_insulator_anions": 1.938, "bonds_to_insulator_cations": 0.062, "bonds_along_the_face": 0.0, "share_with_under_four_bonds": 0.125}, "largest_force_left_ev_angstrom": 0.077, "quench_ps": 13.8, "structure_from_learned_potential": {"lattice_angstrom": [[11.782, 0.0, 0.0], [0.0, 11.782, 0.0], [0.0, 0.0, 34.633]], "sites_fractional": [["Ga", 0.0418, 0.0454, 0.4154], ["In", 0.263, 0.2372, 0.4289], ["Ga", 0.0229, 0.5031, 0.4152], ["In", 0.2311, 0.7205, 0.4253], ["Ga", 0.5221, 0.0059, 0.4257], ["In", 0.7928, 0.3101, 0.4255], ["Ga", 0.4721, 0.4608, 0.4233], ["In", 0.7712, 0.7572, 0.4277], ["As", 0.1198, 0.3568, 0.3813], ["As", 0.3944, 0.1179, 0.3838], ["As", 0.1158, 0.8721, 0.384], ["As", 0.3949, 0.6304, 0.385], ["As", 0.6233, 0.3794, 0.3826], ["As", 0.8844, 0.1402, 0.384], ["As", 0.626, 0.8698, 0.3848], ["As", 0.8972, 0.6352, 0.3809], ["Ga", 0.9988, 0.2516, 0.3382], ["In", 0.2561, 0.0005, 0.3413], ["Ga", 0.0041, 0.7537, 0.3374], ["In", 0.2583, 0.4937, 0.3458], ["Ga", 0.5044, 0.248, 0.3415], ["In", 0.7512, 0.0035, 0.3419], ["Ga", 0.5031, 0.7552, 0.341], ["In", 0.7552, 0.5077, 0.3402], ["As", 0.1151, 0.125, 0.2977], ["As", 0.385, 0.375, 0.2977], ["As", 0.1151, 0.625, 0.2977], ["As", 0.385, 0.875, 0.2977], ["As", 0.6151, 0.125, 0.2977], ["As", 0.885, 0.375, 0.2977], ["As", 0.6151, 0.625, 0.2977], ["As", 0.885, 0.875, 0.2977], ["Ga", 0.0, 0.0, 0.2551], ["In", 0.25, 0.25, 0.2551], ["Ga", 0.0, 0.5, 0.2551], ["In", 0.25, 0.75, 0.2551], ["Ga", 0.5, 0.0, 0.2551], ["In", 0.75, 0.25, 0.2551], ["Ga", 0.5, 0.5, 0.2551], ["In", 0.75, 0.75, 0.2551], ["As", 0.1151, 0.375, 0.2126], ["As", 0.385, 0.125, 0.2126], ["As", 0.1151, 0.875, 0.2126], ["As", 0.385, 0.625, 0.2126], ["As", 0.6151, 0.375, 0.2126], ["As", 0.885, 0.125, 0.2126], ["As", 0.6151, 0.875, 0.2126], ["As", 0.885, 0.625, 0.2126], ["Ga", 0.0, 0.25, 0.1701], ["In", 0.25, 0.0, 0.1701], ["Ga", 0.0, 0.75, 0.1701], ["In", 0.25, 0.5, 0.1701], ["Ga", 0.5, 0.25, 0.1701], ["In", 0.75, 0.0, 0.1701], ["Ga", 0.5, 0.75, 0.1701], ["In", 0.75, 0.5, 0.1701], ["As", 0.1151, 0.125, 0.1276], ["As", 0.385, 0.375, 0.1276], ["As", 0.1151, 0.625, 0.1276], ["As", 0.385, 0.875, 0.1276], ["As", 0.6151, 0.125, 0.1276], ["As", 0.885, 0.375, 0.1276], ["As", 0.6151, 0.625, 0.1276], ["As", 0.885, 0.875, 0.1276], ["Ga", 0.003, 0.0011, 0.0837], ["In", 0.2426, 0.2513, 0.0848], ["Ga", 0.998, 0.5008, 0.0848], ["In", 0.2496, 0.7467, 0.0838], ["Ga", 0.4981, 0.0014, 0.0903], ["In", 0.7524, 0.2536, 0.0843], ["Ga", 0.5008, 0.5011, 0.0868], ["In", 0.7485, 0.7545, 0.0872], ["As", 0.1062, 0.3704, 0.0356], ["As", 0.3872, 0.1223, 0.0499], ["As", 0.1239, 0.8815, 0.0414], ["As", 0.3873, 0.6154, 0.0422], ["As", 0.6277, 0.3976, 0.0444], ["As", 0.8776, 0.1225, 0.0392], ["As", 0.6132, 0.8854, 0.0492], ["As", 0.8869, 0.6351, 0.0464], ["Ga", 0.9605, 0.2633, 0.9957], ["In", 0.2985, 0.9667, 0.0045], ["Ga", 0.9906, 0.7681, 0.0042], ["In", 0.2852, 0.4581, 0.0005], ["Ga", 0.5143, 0.2477, 0.0147], ["In", 0.697, 0.0394, 0.0031], ["Ga", 0.5018, 0.7634, 0.0071], ["In", 0.7384, 0.5484, 0.9993], ["O", 0.0973, 0.4905, 0.9424], ["Si", 0.6466, 0.705, 0.9314], ["O", 0.2699, 0.9602, 0.7307], ["O", 0.6751, 0.4343, 0.5753], ["O", 0.5151, 0.4953, 0.4721], ["Si", 0.5852, 0.5176, 0.8062], ["O", 0.4967, 0.7168, 0.4776], ["Si", 0.2833, 0.3, 0.5176], ["Si", 0.5295, 0.7423, 0.7663], ["Si", 0.1517, 0.9176, 0.5922], ["Ge", 0.9751, 0.5835, 0.9372], ["Ge", 0.524, 0.1294, 0.5598], ["O", 0.564, 0.7939, 0.9096], ["Si", 0.1751, 0.4484, 0.8434], ["Si", 0.372, 0.0844, 0.925], ["O", 0.6322, 0.8303, 0.7542], ["O", 0.9183, 0.7887, 0.5394], ["O", 0.0809, 0.8027, 0.4897], ["O", 0.8444, 0.8359, 0.6099], ["Si", 0.0799, 0.7211, 0.6386], ["O", 0.8872, 0.1831, 0.7956], ["Si", 0.9064, 0.5158, 0.4907], ["Ge", 0.5908, 0.3544, 0.6058], ["O", 0.1302, 0.5089, 0.7371], ["O", 0.3767, 0.3472, 0.5494], ["O", 0.6169, 0.6065, 0.5295], ["O", 0.1103, 0.0969, 0.6885], ["Si", 0.7212, 0.4752, 0.6579], ["O", 0.4792, 0.4381, 0.7951], ["Si", 0.4087, 0.6623, 0.6973], ["Si", 0.7698, 0.4428, 0.7445], ["O", 0.0012, 0.6879, 0.6017], ["O", 0.1533, 0.6115, 0.6489], ["O", 0.5602, 0.1753, 0.515], ["O", 0.6442, 0.3634, 0.6525], ["O", 0.618, 0.1803, 0.9858], ["O", 0.5972, 0.9942, 0.5693], ["Ge", 0.6749, 0.1558, 0.4836], ["O", 0.6922, 0.6298, 0.457], ["O", 0.0595, 0.5014, 0.8255], ["O", 0.4205, 0.8248, 0.7725], ["O", 0.7792, 0.7445, 0.9332], ["O", 0.207, 0.2119, 0.5455], ["O", 0.6752, 0.7747, 0.6802], ["O", 0.0858, 0.9351, 0.8172], ["O", 0.0548, 0.9179, 0.7257], ["O", 0.1984, 0.8508, 0.5544], ["Si", 0.9062, 0.2305, 0.7531], ["Si", 0.6024, 0.7124, 0.6463], ["O", 0.9549, 0.5944, 0.8869], ["Si", 0.8866, 0.7322, 0.5808], ["O", 0.2542, 0.465, 0.603], ["Si", 0.55, 0.9263, 0.8941], ["Si", 0.3295, 0.9589, 0.8535], ["Si", 0.832, 0.2692, 0.9095], ["O", 0.8418, 0.8623, 0.7184], ["O", 0.4226, 0.3387, 0.9822], ["O", 0.9131, 0.1388, 0.7185], ["O", 0.593, 0.787, 0.6063], ["O", 0.8723, 0.9442, 0.9164], ["Si", 0.1483, 0.5292, 0.4979], ["O", 0.3165, 0.5591, 0.7596], ["Si", 0.1694, 0.4771, 0.6394], ["O", 0.16, 0.8305, 0.6284], ["Si", 0.2616, 0.475, 0.7179], ["O", 0.8716, 0.8568, 0.465], ["O", 0.7951, 0.6317, 0.5759], ["Si", 0.8884, 0.6441, 0.7682], ["O", 0.8692, 0.0524, 0.8528], ["O", 0.8643, 0.5156, 0.96], ["O", 0.8885, 0.6394, 0.8145], ["O", 0.0314, 0.7037, 0.9586], ["Si", 0.3023, 0.8336, 0.7476], ["O", 0.4906, 0.0116, 0.9254], ["Ge", 0.7439, 0.9809, 0.5466], ["O", 0.2218, 0.5438, 0.876], ["Si", 0.9524, 0.3764, 0.649], ["O", 0.2936, 0.0271, 0.8922], ["Si", 0.1914, 0.7748, 0.5159], ["Si", 0.0203, 0.4352, 0.7338], ["O", 0.3172, 0.3631, 0.7415], ["O", 0.4714, 0.7012, 0.6578], ["O", 0.2049, 0.7906, 0.7772], ["O", 0.1362, 0.1173, 0.445], ["O", 0.0526, 0.4223, 0.6225], ["O", 0.9645, 0.4235, 0.6924], ["O", 0.2108, 0.0387, 0.6003], ["Si", 0.9436, 0.7783, 0.4932], ["O", 0.3872, 0.8334, 0.9842], ["O", 0.4012, 0.2182, 0.9148], ["O", 0.3012, 0.0896, 0.964], ["O", 0.8382, 0.4418, 0.636], ["O", 0.9143, 0.6496, 0.4798], ["Si", 0.9366, 0.1643, 0.8388], ["O", 0.4608, 0.4161, 0.6138], ["O", 0.9997, 0.7567, 0.6749], ["O", 0.7961, 0.3104, 0.7438], ["Si", 0.7926, 0.0271, 0.8903], ["O", 0.8206, 0.0401, 0.5841], ["O", 0.0732, 0.1477, 0.836], ["O", 0.0202, 0.9512, 0.5868], ["O", 0.6641, 0.5901, 0.6406], ["O", 0.4643, 0.9302, 0.8568], ["O", 0.2196, 0.4154, 0.5033], ["Si", 0.3465, 0.3686, 0.5946], ["Si", 0.1461, 0.0202, 0.7261], ["O", 0.9136, 0.2831, 0.9473], ["O", 0.5107, 0.6603, 0.7292], ["O", 0.5614, 0.6543, 0.8017], ["Si", 0.1444, 0.0585, 0.8096], ["O", 0.6986, 0.8388, 0.5416], ["O", 0.7575, 0.2743, 0.4812], ["O", 0.2008, 0.4106, 0.6786], ["O", 0.4759, 0.9425, 0.4724], ["Si", 0.5829, 0.609, 0.483], ["O", 0.6726, 0.9697, 0.879], ["Si", 0.4175, 0.3385, 0.9347], ["O", 0.3508, 0.5432, 0.6889], ["Si", 0.9039, 0.9617, 0.6106], ["Si", 0.7207, 0.5407, 0.5505], ["O", 0.6094, 0.6784, 0.9772], ["O", 0.9028, 0.5051, 0.7549], ["O", 0.2691, 0.4019, 0.815], ["O", 0.08, 0.7214, 0.8386], ["Si", 0.2723, 0.1464, 0.5804], ["O", 0.1362, 0.5735, 0.4519], ["Si", 0.9724, 0.8164, 0.7157], ["O", 0.5182, 0.4058, 0.9142], ["O", 0.3147, 0.7562, 0.7095], ["O", 0.9066, 0.2656, 0.8695], ["O", 0.7719, 0.6747, 0.7466], ["O", 0.6205, 0.4808, 0.8496], ["O", 0.0171, 0.3141, 0.7551], ["O", 0.2994, 0.4199, 0.9361], ["O", 0.9559, 0.2383, 0.6514], ["O", 0.3409, 0.3931, 0.4131], ["O", 0.8811, 0.8691, 0.99], ["Si", 0.158, 0.8179, 0.82], ["O", 0.1488, 0.3567, 0.8791], ["O", 0.691, 0.9303, 0.9583], ["Si", 0.6343, 0.4556, 0.8948], ["O", 0.9867, 0.7202, 0.7499], ["O", 0.2631, 0.8391, 0.8495], ["O", 0.9099, 0.4435, 0.4502], ["O", 0.8032, 0.4859, 0.5184], ["O", 0.7688, 0.1467, 0.9127], ["O", 0.6515, 0.5785, 0.9142], ["O", 0.7373, 0.3699, 0.9054], ["O", 0.764, 0.0501, 0.5047], ["O", 0.7324, 0.4925, 0.7039], ["O", 0.198, 0.6381, 0.5222], ["O", 0.4647, 0.8313, 0.5407], ["O", 0.2988, 0.8072, 0.4874], ["O", 0.5849, 0.2097, 0.596], ["Si", 0.9969, 0.6151, 0.8432], ["Si", 0.7267, 0.7886, 0.7233], ["Si", 0.3505, 0.4409, 0.779], ["O", 0.9231, 0.0187, 0.6525], ["Si", 0.1875, 0.4537, 0.9101], ["Si", 0.8113, 0.8706, 0.9501], ["O", 0.1285, 0.0956, 0.7649], ["O", 0.3072, 0.244, 0.6117], ["O", 0.2796, 0.0427, 0.8194], ["O", 0.6929, 0.4796, 0.7798], ["Si", 0.4382, 0.8292, 0.4935], ["O", 0.3875, 0.0848, 0.5643], ["Si", 0.9777, 0.1248, 0.677], ["O", 0.3353, 0.2342, 0.4825], ["O", 0.0238, 0.4955, 0.514], ["O", 0.6314, 0.1106, 0.4389], ["Si", 0.5782, 0.8481, 0.5655]]}, "structure_after_r2scan": {"lattice_angstrom": [[11.782, 0.0, 0.0], [0.0, 11.782, 0.0], [0.0, 0.0, 34.633]], "sites_fractional": [["Ga", 0.0365, 0.0412, 0.4134], ["In", 0.2568, 0.2377, 0.4249], ["Ga", 0.0074, 0.5008, 0.4138], ["In", 0.2214, 0.715, 0.4233], ["Ga", 0.5071, 0.0001, 0.4243], ["In", 0.783, 0.2992, 0.4236], ["Ga", 0.465, 0.4621, 0.4188], ["In", 0.7546, 0.7464, 0.4266], ["As", 0.1049, 0.354, 0.3815], ["As", 0.3891, 0.1155, 0.3817], ["As", 0.1084, 0.867, 0.3831], ["As", 0.3895, 0.6345, 0.384], ["As", 0.6178, 0.3739, 0.3812], ["As", 0.8781, 0.1339, 0.3826], ["As", 0.6171, 0.8665, 0.3844], ["As", 0.8889, 0.6356, 0.3798], ["Ga", 0.9928, 0.2458, 0.3374], ["In", 0.2505, 0.9952, 0.3411], ["Ga", 0.0006, 0.7498, 0.3361], ["In", 0.2595, 0.4813, 0.3495], ["Ga", 0.5006, 0.2449, 0.3402], ["In", 0.7458, 0.9972, 0.3416], ["Ga", 0.5006, 0.7537, 0.3397], ["In", 0.751, 0.5029, 0.3401], ["As", 0.1151, 0.125, 0.2977], ["As", 0.385, 0.375, 0.2977], ["As", 0.1151, 0.625, 0.2977], ["As", 0.385, 0.875, 0.2977], ["As", 0.6151, 0.125, 0.2977], ["As", 0.885, 0.375, 0.2977], ["As", 0.6151, 0.625, 0.2977], ["As", 0.885, 0.875, 0.2977], ["Ga", 0.0, 0.0, 0.2551], ["In", 0.25, 0.25, 0.2551], ["Ga", 0.0, 0.5, 0.2551], ["In", 0.25, 0.75, 0.2551], ["Ga", 0.5, 0.0, 0.2551], ["In", 0.75, 0.25, 0.2551], ["Ga", 0.5, 0.5, 0.2551], ["In", 0.75, 0.75, 0.2551], ["As", 0.1151, 0.375, 0.2126], ["As", 0.385, 0.125, 0.2126], ["As", 0.1151, 0.875, 0.2126], ["As", 0.385, 0.625, 0.2126], ["As", 0.6151, 0.375, 0.2126], ["As", 0.885, 0.125, 0.2126], ["As", 0.6151, 0.875, 0.2126], ["As", 0.885, 0.625, 0.2126], ["Ga", 0.0, 0.25, 0.1701], ["In", 0.25, 0.0, 0.1701], ["Ga", 0.0, 0.75, 0.1701], ["In", 0.25, 0.5, 0.1701], ["Ga", 0.5, 0.25, 0.1701], ["In", 0.75, 0.0, 0.1701], ["Ga", 0.5, 0.75, 0.1701], ["In", 0.75, 0.5, 0.1701], ["As", 0.1151, 0.125, 0.1276], ["As", 0.385, 0.375, 0.1276], ["As", 0.1151, 0.625, 0.1276], ["As", 0.385, 0.875, 0.1276], ["As", 0.6151, 0.125, 0.1276], ["As", 0.885, 0.375, 0.1276], ["As", 0.6151, 0.625, 0.1276], ["As", 0.885, 0.875, 0.1276], ["Ga", 0.0015, 0.0009, 0.0833], ["In", 0.2418, 0.2513, 0.0842], ["Ga", 0.9979, 0.5001, 0.0842], ["In", 0.2469, 0.7489, 0.0837], ["Ga", 0.4975, 0.0016, 0.0893], ["In", 0.7526, 0.2532, 0.0839], ["Ga", 0.5002, 0.5014, 0.0867], ["In", 0.748, 0.7549, 0.0867], ["As", 0.1007, 0.3676, 0.0343], ["As", 0.3855, 0.1217, 0.0483], ["As", 0.1195, 0.8806, 0.0399], ["As", 0.3844, 0.6155, 0.0421], ["As", 0.6251, 0.396, 0.0436], ["As", 0.872, 0.1191, 0.0373], ["As", 0.61, 0.8824, 0.0477], ["As", 0.885, 0.6335, 0.0453], ["Ga", 0.9514, 0.261, 0.9935], ["In", 0.2959, 0.965, 0.0034], ["Ga", 0.9849, 0.7666, 0.0023], ["In", 0.2806, 0.4571, 0.0014], ["Ga", 0.5128, 0.2477, 0.013], ["In", 0.6885, 0.0387, 0.0012], ["Ga", 0.4951, 0.7612, 0.0058], ["In", 0.7324, 0.5484, 0.999], ["O", 0.0835, 0.4859, 0.9409], ["Si", 0.6364, 0.7022, 0.9295], ["O", 0.2509, 0.9501, 0.7275], ["O", 0.6542, 0.4208, 0.5727], ["O", 0.4939, 0.4893, 0.4693], ["Si", 0.5669, 0.5095, 0.8047], ["O", 0.4897, 0.7126, 0.4751], ["Si", 0.2759, 0.2932, 0.5132], ["Si", 0.5116, 0.7333, 0.7643], ["Si", 0.134, 0.9058, 0.5897], ["Ge", 0.9632, 0.5805, 0.936], ["Ge", 0.5108, 0.1166, 0.5586], ["O", 0.5532, 0.7908, 0.9074], ["Si", 0.1598, 0.4411, 0.8431], ["Si", 0.3599, 0.0826, 0.923], ["O", 0.6143, 0.82, 0.7513], ["O", 0.9009, 0.778, 0.5382], ["O", 0.0646, 0.791, 0.4879], ["O", 0.8241, 0.8239, 0.6081], ["Si", 0.0638, 0.7108, 0.6367], ["O", 0.8709, 0.176, 0.7938], ["Si", 0.8915, 0.5021, 0.4892], ["Ge", 0.5726, 0.3417, 0.6046], ["O", 0.1112, 0.4991, 0.7339], ["O", 0.3622, 0.3413, 0.5468], ["O", 0.6031, 0.5934, 0.5267], ["O", 0.0898, 0.086, 0.6861], ["Si", 0.7031, 0.4644, 0.656], ["O", 0.4609, 0.4313, 0.7926], ["Si", 0.3892, 0.6519, 0.6957], ["Si", 0.751, 0.4343, 0.7427], ["O", 0.9837, 0.6773, 0.6001], ["O", 0.1349, 0.5997, 0.6469], ["O", 0.5525, 0.1688, 0.5151], ["O", 0.6272, 0.3517, 0.6509], ["O", 0.6084, 0.1772, 0.9816], ["O", 0.5819, 0.9807, 0.5674], ["Ge", 0.663, 0.1459, 0.4821], ["O", 0.6771, 0.6128, 0.4535], ["O", 0.045, 0.4942, 0.8243], ["O", 0.4035, 0.8171, 0.7695], ["O", 0.7687, 0.7421, 0.931], ["O", 0.198, 0.2007, 0.5387], ["O", 0.6584, 0.7601, 0.6781], ["O", 0.0701, 0.9294, 0.815], ["O", 0.0354, 0.9088, 0.7239], ["O", 0.1811, 0.8399, 0.5518], ["Si", 0.8869, 0.2214, 0.751], ["Si", 0.5831, 0.6997, 0.6446], ["O", 0.9419, 0.5908, 0.8855], ["Si", 0.8682, 0.7203, 0.5795], ["O", 0.2359, 0.4545, 0.6006], ["Si", 0.5372, 0.9226, 0.892], ["Si", 0.3161, 0.9555, 0.8515], ["Si", 0.819, 0.2657, 0.9076], ["O", 0.824, 0.8508, 0.7156], ["O", 0.4155, 0.3375, 0.9813], ["O", 0.8921, 0.129, 0.7165], ["O", 0.5744, 0.7737, 0.6044], ["O", 0.8607, 0.9398, 0.9139], ["Si", 0.134, 0.5181, 0.4952], ["O", 0.2964, 0.5489, 0.7572], ["Si", 0.1514, 0.4654, 0.6373], ["O", 0.146, 0.8182, 0.6257], ["Si", 0.2432, 0.4641, 0.7161], ["O", 0.855, 0.8437, 0.4641], ["O", 0.7785, 0.6184, 0.5739], ["Si", 0.8721, 0.6343, 0.7667], ["O", 0.8554, 0.0471, 0.8508], ["O", 0.85, 0.5128, 0.9571], ["O", 0.8734, 0.6298, 0.8128], ["O", 0.021, 0.7015, 0.9561], ["Si", 0.2841, 0.8251, 0.7455], ["O", 0.4779, 0.009, 0.9226], ["Ge", 0.7281, 0.9649, 0.5437], ["O", 0.208, 0.5372, 0.8747], ["Si", 0.9337, 0.3663, 0.6468], ["O", 0.2822, 0.029, 0.889], ["Si", 0.1752, 0.7622, 0.514], ["Si", 0.0011, 0.4259, 0.7313], ["O", 0.299, 0.3532, 0.7398], ["O", 0.452, 0.6905, 0.6561], ["O", 0.1884, 0.7837, 0.7756], ["O", 0.1362, 0.1126, 0.4407], ["O", 0.0347, 0.4106, 0.6201], ["O", 0.946, 0.4168, 0.6897], ["O", 0.1915, 0.0289, 0.5946], ["Si", 0.9275, 0.7659, 0.4922], ["O", 0.3847, 0.8337, 0.9813], ["O", 0.3901, 0.2165, 0.9135], ["O", 0.2879, 0.0843, 0.9616], ["O", 0.8192, 0.4311, 0.6334], ["O", 0.8996, 0.6365, 0.4795], ["Si", 0.9218, 0.1592, 0.837], ["O", 0.4417, 0.4013, 0.6126], ["O", 0.984, 0.7496, 0.6726], ["O", 0.7775, 0.302, 0.7414], ["Si", 0.7793, 0.0226, 0.8886], ["O", 0.8046, 0.0267, 0.5807], ["O", 0.0586, 0.1434, 0.833], ["O", 0.0017, 0.9365, 0.5857], ["O", 0.6432, 0.5769, 0.638], ["O", 0.4505, 0.9248, 0.8545], ["O", 0.2097, 0.4066, 0.4983], ["Si", 0.3281, 0.3582, 0.592], ["Si", 0.1272, 0.0106, 0.724], ["O", 0.9009, 0.28, 0.9452], ["O", 0.4916, 0.6503, 0.7274], ["O", 0.5435, 0.6462, 0.7996], ["Si", 0.1293, 0.0524, 0.8074], ["O", 0.6798, 0.8238, 0.5393], ["O", 0.7516, 0.2598, 0.4793], ["O", 0.1841, 0.3986, 0.6763], ["O", 0.4547, 0.9345, 0.47], ["Si", 0.5681, 0.5988, 0.4805], ["O", 0.6593, 0.9665, 0.8762], ["Si", 0.4067, 0.3361, 0.9341], ["O", 0.3319, 0.5326, 0.6869], ["Si", 0.8844, 0.9496, 0.6088], ["Si", 0.7046, 0.5265, 0.5485], ["O", 0.6007, 0.6748, 0.9751], ["O", 0.8846, 0.4954, 0.7528], ["O", 0.2508, 0.3942, 0.8135], ["O", 0.0646, 0.7146, 0.8358], ["Si", 0.2562, 0.1353, 0.5752], ["O", 0.1231, 0.5662, 0.4498], ["Si", 0.9549, 0.806, 0.7139], ["O", 0.5056, 0.4049, 0.9129], ["O", 0.2951, 0.746, 0.7076], ["O", 0.893, 0.2615, 0.8671], ["O", 0.7555, 0.6643, 0.745], ["O", 0.6034, 0.4728, 0.8475], ["O", 0.9987, 0.3036, 0.7514], ["O", 0.2879, 0.4156, 0.935], ["O", 0.9364, 0.2283, 0.6494], ["O", 0.3386, 0.3894, 0.4041], ["O", 0.8739, 0.8657, 0.9876], ["Si", 0.1429, 0.8126, 0.8187], ["O", 0.1357, 0.3501, 0.8787], ["O", 0.682, 0.9287, 0.9563], ["Si", 0.6214, 0.4528, 0.8932], ["O", 0.9698, 0.7084, 0.7472], ["O", 0.2479, 0.8361, 0.8479], ["O", 0.8939, 0.4359, 0.4476], ["O", 0.7892, 0.4707, 0.5172], ["O", 0.7562, 0.143, 0.9104], ["O", 0.6403, 0.5778, 0.9104], ["O", 0.7245, 0.3663, 0.9025], ["O", 0.7452, 0.0316, 0.5012], ["O", 0.7157, 0.4837, 0.7018], ["O", 0.18, 0.6259, 0.5208], ["O", 0.4473, 0.8206, 0.5388], ["O", 0.2842, 0.7917, 0.4856], ["O", 0.5672, 0.1964, 0.5956], ["Si", 0.9824, 0.6081, 0.8418], ["Si", 0.7096, 0.7767, 0.7212], ["Si", 0.3314, 0.4318, 0.7774], ["O", 0.9019, 0.0096, 0.6503], ["Si", 0.1754, 0.4481, 0.9096], ["Si", 0.8017, 0.8676, 0.9484], ["O", 0.112, 0.0875, 0.7624], ["O", 0.2857, 0.2327, 0.6069], ["O", 0.2648, 0.0356, 0.8163], ["O", 0.6732, 0.472, 0.7774], ["Si", 0.4231, 0.8199, 0.4915], ["O", 0.3732, 0.0739, 0.5606], ["Si", 0.957, 0.1146, 0.6752], ["O", 0.3351, 0.2354, 0.4778], ["O", 0.011, 0.4779, 0.5109], ["O", 0.6153, 0.106, 0.4374], ["Si", 0.5607, 0.8352, 0.5638]]}, "definitions": "The barrier for holes is the channel's valence edge less the insulator's, and that for electrons is the insulator's conduction edge less the channel's. By our own rule, the glass's valence edge passes over one filled level for every 20 anions, which in oxides usually puts it 0.2 to 0.7 eV under the highest, and with nitrogen can put it further. Its conduction edge passes over up to as many empty levels that are spread over fewer than ten atoms.", "run_times": ["r²SCAN and HSE06 on the channel's crystal in our DFT code (8 atoms): 279 s on 16 vCPUs (AMD EPYC).", "melt, quench and vibrations of the glass with PET-MAD, 6 runs (117 atoms): 914 to 1,904 s each on 4 vCPUs (AMD EPYC, Intel Xeon).", "r²SCAN relaxation of the glass in our DFT code, 6 runs (117 atoms): 102 to 720 s each on 16 vCPUs (AMD EPYC, Intel Xeon).", "levels of the glass in our DFT code, once with HSE06 and twice with dielectric-dependent PBE0, 6 runs (117 atoms): 226 to 558 s each on 16 vCPUs (AMD EPYC, Intel Xeon).", "melt and quench of the insulator on the channel with PET-MAD, 10 runs (259 atoms): 670 to 1,836 s each on 16 vCPUs (AMD EPYC, Intel Xeon).", "r²SCAN relaxation of the stack in our DFT code, 10 runs (259 atoms): 249 to 526 s each on 16 vCPUs (AMD EPYC, Intel Xeon)."]}